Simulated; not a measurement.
{"material": "amorphous SiO₂/largely crystalline HfO₂ with an oxide layer of 50% Gd and 50% Yb", "family": "dipole layers between amorphous silica and largely crystalline hafnia", "design": {"dopant": "Gd", "codopant": "Yb", "share": 50}, "added_cations_1e14_per_cm2": {"Gd": 3.63, "Yb": 3.63}, "method": "Learned potentials made this structure. NEP89 quenched the two films, and PET-MAD relaxed them, and then, with every mass set to 25 u, melted the middle of the stack at 5000 K, held it at 3200 K for 4.5 ps, cooled it to 1400 K in 9 ps and then to 100 K, and relaxed it. r²SCAN in VASP at 420 eV (PAW, Γ point, dipole correction) then relaxed it for up to 12 steps, towards 0.12 eV/Å. Atoms tagged 0 stayed where the potentials put them, and those tagged 2 moved as one body. A threshold shift is the vacuum step of a blank, which is the same stack with a layer of HfO₂, less this stack's. The learned potential is poor for open 4f shells, so it melted Y in place of Gd, and only the DFT relaxation tells the two apart. There Gd is trivalent, with its 4f electrons held in the core, so their levels are left out of the gap. The learned potential is poor for open 4f shells, so it melted Lu in place of Yb, and only the DFT relaxation tells the two apart. There Yb is trivalent, with its 4f electrons held in the core, so their levels are left out of the gap. Our DFT code has no PAW file of Eu, Gd or Yb with 4f in the core, so VASP calculated these cells. The undoped ones are our DFT code's.", "check_against_measurements": "This method missed its check: for six elements, differences between mean shifts were 0.32 V off, where 0.25 was allowed and predicting no change gives 0.44. That supports a large change's direction, and not its size. The other quantities are unchecked. Measured with Gd alone, in other stacks: about −0.35 V from a cap of unknown dose, though +0.11 V without the gate's silicon overlayer (Caraveo-Frescas et al., Applied Physics Letters, 2012). No measured shift was compared for Yb.", "limits": "There is no silicon channel, gate metal or fixed charge, and the layer was put at the interface by hand. The potentials have no explicit long-range electrostatics. PET-MAD's energies favour large dipoles more than r²SCAN's do, so it probably exaggerates differences between layers. The slab's free faces can set its gap. The melt's height is fixed by an assumed volume for each oxide, which the added thickness mostly repeats.", "note": "This is one small glass. Its step scatters from glass to glass by 0.6 to 1.2 V, depending on the layer, so only the mean of many is a prediction. A state's shares are of its weight inside VASP's PAW spheres, and another division would give other shares.", "zero_of_the_shifts": "The blank only adds HfO₂ to HfO₂, which should shift nothing, yet its vacuum step lies 0.26 ± 0.05 V from that of the stack with no layer, for an unknown cause. So the zero of these shifts is unsure by about that much, and those from the blank were mostly more negative than the measured ones.", "threshold_shift_of_all_cells_V": {"mean": -0.424, "standard_error": 0.083, "cells": 128, "mean_from_the_stack_with_no_layer": -0.159}, "r2SCAN": {"vacuum_step_hafnia_less_silica_eV": -0.56, "slab_gap_eV": 3.886, "highest_filled_state_shares": {"Si": 0.0, "O": 0.94, "Hf": 0.06, "Gd": 0.0, "Yb": 0.0}, "lowest_empty_state_shares": {"Si": 0.03, "O": 0.25, "Hf": 0.32, "Gd": 0.31, "Yb": 0.08}, "threshold_shift_V": -0.948, "largest_force_left_eV_per_angstrom": 0.147, "dopants": {"Gd": {"effective_coordination_number": 5.13, "oxygen_bond_angstrom": 2.276, "share_of_its_oxygens_on_Si": 0.58, "share_of_its_oxygens_on_Hf": 0.58}, "Yb": {"effective_coordination_number": 5.1, "oxygen_bond_angstrom": 2.212, "share_of_its_oxygens_on_Si": 0.61, "share_of_its_oxygens_on_Hf": 0.5}}, "Si_O_Si_bridges": 37, "oxygens_on_one_Si": 22, "O_O_bonds": 0}, "structure_from_the_learned_potentials": {"cell_angstrom": [10.5, 10.5, 29.0], "elements": "Si O O O O O O Si O Si O O Si O Si Si O O O O O O O Si O Si Si Si O Si O O Si O Si O O O Si Si O O O O O O Si Si O O O O O O Si Si O O O O O Si Si O O O O Si O Si O Si O Hf Hf O Hf Hf Hf O O Hf Hf O O Hf Hf O Hf O O O O O O O Hf O Hf Hf O O O Hf O O O O O O Hf O O Hf O O O Hf O O O Hf O O O Hf O Hf O O O O O O O Hf Hf O Hf Hf O O O O O O O O O O Gd Gd O Gd O Gd O Yb Yb O O O Yb Yb", "tags": "00010101010100010110011010101001110000010110100111100011001011001011111012222121222122121121212221111221221122111111122222211221112121211221211111111111111111111111", "positions_angstrom": [[4.192, 7.309, 6.26], [10.113, 2.678, 6.936], [5.676, 0.878, 5.138], [3.227, 4.424, 12.444], [7.445, 2.252, 6.644], [0.786, 3.639, 13.11], [2.158, 2.069, 6.414], [3.507, 8.943, 10.79], [2.629, 6.923, 6.032], [6.911, 1.836, 18.446], [1.363, 6.406, 8.361], [1.556, 6.135, 10.863], [7.486, 5.762, 8.594], [6.693, 7.176, 8.481], [5.198, 10.013, 5.957], [8.312, 0.299, 9.772], [8.448, 8.192, 6.394], [7.607, 5.275, 10.116], [8.333, 8.045, 12.088], [10.499, 6.681, 5.993], [5.989, 3.708, 5.27], [4.656, 2.174, 10.277], [10.186, 7.88, 10.066], [3.377, 1.341, 7.21], [2.657, 6.518, 14.503], [1.363, 6.176, 6.733], [2.514, 6.214, 16.092], [5.959, 2.256, 6.02], [5.636, 1.241, 12.628], [1.162, 3.162, 7.096], [6.44, 9.789, 6.978], [8.948, 4.348, 12.148], [1.133, 7.261, 9.735], [9.336, 10.287, 10.939], [8.837, 1.728, 7.241], [5.156, 6.067, 5.901], [8.263, 9.516, 8.796], [6.666, 4.734, 7.64], [5.213, 7.354, 9.098], [2.033, 9.227, 16.396], [4.788, 8.552, 5.354], [6.897, 3.042, 11.302], [4.535, 5.985, 9.734], [4.737, 2.256, 7.12], [6.846, 0.597, 10.395], [1.644, 3.34, 8.652], [6.424, 5.077, 6.046], [5.99, 1.735, 11.138], [9.561, 0.3, 17.543], [7.03, 1.771, 16.786], [9.642, 5.494, 14.327], [8.926, 6.031, 7.911], [8.643, 1.626, 8.848], [3.774, 10.405, 6.626], [7.454, 4.522, 11.528], [9.767, 4.069, 13.537], [4.245, 7.67, 7.858], [7.83, 5.786, 5.546], [4.948, 8.61, 10.134], [1.404, 4.589, 6.41], [2.243, 10.03, 17.853], [9.638, 8.72, 11.425], [8.938, 6.659, 6.4], [8.978, 0.225, 6.628], [2.472, 7.686, 16.919], [2.813, 1.052, 8.708], [0.347, 8.604, 12.496], [3.186, 1.456, 10.215], [2.243, 2.528, 11.04], [2.27, 3.096, 12.651], [9.026, 2.916, 14.446], [8.029, 9.513, 7.186], [1.063, 1.896, 16.229], [9.701, 1.504, 23.435], [4.453, 9.337, 22.334], [0.954, 7.898, 23.859], [6.202, 1.502, 23.436], [2.673, 5.048, 19.691], [9.701, 6.753, 23.434], [4.415, 9.079, 20.186], [2.703, 8.22, 22.042], [7.951, 9.34, 22.338], [2.703, 6.75, 23.431], [0.786, 9.152, 20.161], [0.949, 5.457, 23.801], [0.952, 4.086, 22.333], [10.075, 7.391, 19.816], [7.947, 5.46, 23.808], [2.11, 1.76, 17.834], [0.575, 1.916, 19.106], [7.953, 2.652, 23.861], [6.004, 0.495, 18.734], [6.202, 2.972, 22.046], [2.826, 1.9, 13.53], [7.953, 7.901, 23.862], [4.452, 7.898, 23.86], [7.951, 4.09, 22.336], [8.281, 1.872, 19.304], [9.078, 9.244, 16.421], [5.171, 10.423, 16.782], [4.794, 8.604, 17.644], [2.702, 2.97, 22.041], [4.45, 2.649, 23.86], [9.602, 1.854, 16.245], [7.947, 0.21, 23.81], [9.69, 0.25, 21.85], [5.677, 0.026, 14.912], [9.771, 8.031, 17.997], [0.955, 2.648, 23.859], [2.698, 0.246, 21.849], [2.924, 8.239, 19.109], [3.899, 6.513, 19.017], [3.254, 9.802, 15.505], [4.826, 3.626, 16.987], [2.953, 3.607, 18.162], [1.487, 6.809, 19.609], [7.087, 9.177, 17.249], [0.953, 9.336, 22.333], [9.701, 8.224, 22.046], [6.197, 0.249, 21.85], [0.949, 0.207, 23.803], [4.452, 4.087, 22.333], [2.699, 5.496, 21.848], [4.473, 4.349, 20.284], [5.832, 6.869, 14.879], [6.202, 6.75, 23.435], [6.196, 5.499, 21.848], [6.252, 7.217, 16.827], [5.98, 3.148, 18.674], [6.694, 7.104, 19.063], [4.453, 0.207, 23.806], [6.19, 5.266, 17.446], [6.203, 8.223, 22.046], [8.176, 9.237, 20.176], [9.69, 5.5, 21.849], [6.198, 5.155, 19.598], [9.642, 3.627, 19.38], [9.702, 2.974, 22.046], [2.702, 1.5, 23.433], [6.315, 9.043, 19.421], [4.452, 5.456, 23.804], [0.571, 9.115, 15.761], [7.871, 4.284, 20.228], [0.911, 4.18, 20.239], [9.39, 3.567, 17.344], [9.596, 5.627, 18.93], [3.866, 5.305, 16.23], [1.223, 5.457, 16.578], [4.102, 1.632, 17.015], [8.212, 7.313, 15.892], [3.899, 0.063, 13.522], [6.921, 1.741, 14.472], [3.414, 8.442, 12.339], [9.676, 5.771, 16.768], [3.342, 0.07, 11.078], [7.819, 6.804, 13.719], [5.451, 3.47, 15.058], [1.753, 7.158, 12.763], [2.854, 4.644, 9.973], [8.672, 0.326, 15.143], [2.258, 8.442, 9.892], [6.552, 5.287, 12.654], [9.825, 0.233, 19.662], [4.681, 5.213, 14.044]]}, "structure_after_r2SCAN": {"cell_angstrom": [10.5, 10.5, 29.0], "elements": "Si O O O O O O Si O Si O O Si O Si Si O O O O O O O Si O Si Si Si O Si O O Si O Si O O O Si Si O O O O O O Si Si O O O O O O Si Si O O O O O Si Si O O O O Si O Si O Si O Hf Hf O Hf Hf Hf O O Hf Hf O O Hf Hf O Hf O O O O O O O Hf O Hf Hf O O O Hf O O O O O O Hf O O Hf O O O Hf O O O Hf O O O Hf O Hf O O O O O O O Hf Hf O Hf Hf O O O O O O O O O O Gd Gd O Gd O Gd O Yb Yb O O O Yb Yb", "tags": "00010101010100010110011010101001110000010110100111100011001011001011111012222121222122121121212221111221221122111111122222211221112121211221211111111111111111111111", "positions_angstrom": [[4.192, 7.309, 6.26], [10.113, 2.678, 6.936], [5.676, 0.878, 5.138], [3.439, 4.341, 12.345], [7.445, 2.252, 6.644], [0.997, 3.584, 12.939], [2.158, 2.069, 6.414], [3.475, 8.898, 10.806], [2.629, 6.923, 6.032], [7.38, 1.744, 18.234], [1.363, 6.406, 8.361], [1.607, 6.187, 10.892], [7.486, 5.762, 8.594], [6.693, 7.176, 8.481], [5.198, 10.013, 5.957], [8.34, 0.294, 9.761], [8.448, 8.192, 6.394], [7.675, 5.265, 10.09], [8.204, 8.076, 11.83], [10.499, 6.681, 5.993], [5.989, 3.708, 5.27], [4.76, 2.158, 10.195], [10.211, 7.898, 10.003], [3.377, 1.341, 7.21], [2.955, 6.448, 14.405], [1.363, 6.176, 6.733], [2.857, 6.14, 15.997], [5.959, 2.256, 6.02], [5.743, 1.323, 12.569], [1.162, 3.162, 7.096], [6.44, 9.789, 6.978], [9.099, 4.389, 12.085], [1.166, 7.278, 9.734], [9.396, 10.314, 10.907], [8.837, 1.728, 7.241], [5.156, 6.067, 5.901], [8.263, 9.516, 8.796], [6.666, 4.734, 7.64], [5.213, 7.354, 9.098], [2.381, 9.117, 16.275], [4.788, 8.552, 5.354], [7.123, 2.958, 11.176], [4.546, 5.96, 9.698], [4.737, 2.256, 7.12], [6.858, 0.524, 10.36], [1.644, 3.34, 8.652], [6.424, 5.077, 6.046], [6.085, 1.735, 11.064], [9.954, 0.165, 17.314], [7.638, 1.736, 16.595], [10.177, 5.64, 14.013], [8.926, 6.031, 7.911], [8.643, 1.626, 8.848], [3.774, 10.405, 6.626], [7.596, 4.454, 11.461], [10.052, 4.123, 13.398], [4.245, 7.67, 7.858], [7.83, 5.786, 5.546], [4.94, 8.547, 10.187], [1.404, 4.589, 6.41], [2.567, 9.957, 17.703], [9.598, 8.715, 11.335], [8.938, 6.659, 6.4], [8.978, 0.225, 6.628], [2.82, 7.599, 16.835], [2.813, 1.052, 8.708], [0.179, 8.471, 12.517], [3.294, 1.423, 10.183], [2.36, 2.477, 11.001], [2.484, 3.026, 12.588], [9.319, 3.053, 14.393], [8.029, 9.513, 7.186], [1.405, 1.791, 16.053], [10.171, 1.377, 23.185], [4.923, 9.21, 22.084], [1.424, 7.771, 23.608], [6.672, 1.375, 23.185], [3.104, 4.969, 19.486], [10.171, 6.626, 23.184], [4.873, 8.992, 19.969], [3.173, 8.094, 21.791], [8.421, 9.213, 22.087], [3.172, 6.623, 23.181], [1.259, 9.034, 19.929], [1.419, 5.33, 23.55], [1.422, 3.96, 22.082], [10.483, 7.292, 19.599], [8.417, 5.333, 23.557], [2.498, 1.674, 17.613], [0.996, 1.806, 18.9], [8.423, 2.525, 23.611], [6.455, 0.4, 18.477], [6.672, 2.846, 21.795], [3.005, 1.849, 13.502], [8.423, 7.774, 23.611], [4.921, 7.771, 23.61], [8.42, 3.963, 22.085], [8.733, 1.744, 19.124], [9.439, 9.152, 16.187], [5.51, 10.3, 16.615], [5.18, 8.505, 17.474], [3.172, 2.843, 21.79], [4.92, 2.522, 23.609], [9.929, 1.766, 16.076], [8.417, 0.084, 23.559], [10.16, 0.124, 21.6], [6.027, -0.028, 14.763], [10.156, 7.911, 17.76], [1.424, 2.522, 23.609], [3.168, 0.119, 21.599], [3.298, 8.158, 18.994], [4.285, 6.457, 18.85], [3.638, 9.694, 15.433], [5.171, 3.568, 16.863], [3.338, 3.511, 17.962], [1.881, 6.69, 19.433], [7.47, 9.074, 17.029], [1.422, 9.21, 22.083], [10.171, 8.098, 21.796], [6.667, 0.122, 21.599], [1.419, 0.08, 23.552], [4.922, 3.96, 22.082], [3.169, 5.369, 21.598], [4.926, 4.261, 20.032], [6.11, 6.81, 14.732], [6.672, 6.623, 23.184], [6.666, 5.372, 21.598], [6.603, 7.127, 16.661], [6.426, 3.043, 18.439], [7.094, 7.013, 18.847], [4.922, 0.08, 23.555], [6.578, 5.173, 17.249], [6.673, 8.096, 21.796], [8.646, 9.092, 19.935], [10.16, 5.373, 21.598], [6.655, 5.047, 19.39], [10.095, 3.514, 19.211], [10.172, 2.847, 21.796], [3.172, 1.374, 23.182], [6.759, 8.958, 19.21], [4.922, 5.329, 23.554], [0.967, 8.959, 15.533], [8.309, 4.154, 20.004], [1.378, 4.058, 20.012], [9.814, 3.468, 17.213], [10.013, 5.529, 18.794], [4.222, 5.258, 16.121], [1.574, 5.364, 16.477], [4.507, 1.541, 16.839], [8.525, 7.219, 15.683], [4.116, 0.007, 13.448], [7.235, 1.729, 14.306], [3.269, 8.413, 12.335], [9.997, 5.68, 16.626], [3.452, 0.044, 11.041], [8.044, 6.791, 13.512], [5.742, 3.409, 14.941], [1.601, 7.043, 12.916], [2.874, 4.647, 9.991], [9.085, 0.255, 14.916], [2.266, 8.482, 9.821], [6.687, 5.183, 12.587], [10.288, 0.114, 19.422], [4.902, 5.164, 13.939]]}, "run_times": ["melt and quench of 2 cells with the learned potential PET-MAD, 64 runs (164 atoms): 2,868 to 4,470 s each on 4 vCPUs (AMD EPYC, Intel Xeon).", "r²SCAN relaxation in VASP, 128 runs (164 atoms): 917 to 5,126 s each on 16 vCPUs (AMD EPYC, Intel Xeon).", "HSE06 single point in VASP, 4 runs (164 atoms): 1,371 to 2,022 s each on 16 vCPUs (AMD EPYC, Intel Xeon)."]}